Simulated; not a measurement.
{"formula": "Mn3O5", "space_group": "P-1", "property": "surface energy and work function", "of": {"face": "(1 -2 4)", "termination": "Mn6O10, with Mn6O5 at 1.55 Å beneath it as cut"}, "method": {"name": "r²SCAN on a slab", "program": "dft"}, "notes": ["The cut breaks 18.4 Mn–O (1.86 to 2.29 Å) bonds per nm², for the two new faces together.", "The slab is bare and stoichiometric. A learned potential (PET-OMat) chose its cut and starting positions, from which r²SCAN relaxed it.", "The remaining notes are on the crystal's structure and ground state.", "Without a U, r²SCAN can turn an insulating oxide or halide with moments into a metal.", "r²SCAN can give a metal moments that are too large, or that the real one lacks, and can choose the wrong order.", "r²SCAN's large moments on Mn made several metals' volumes over 5% too large in our tests."], "caution": "Some of these results are doubtful; see the notes after them.", "values": {"surface_energy_J_per_m2": null, "work_function_eV": null}, "structure": {"cell": {"a": 4.92, "b": 5.38, "c": 7.332, "alpha": 108.61, "beta": 93.87, "gamma": 115.34}, "sites": [["Mn", "1a", 0, 0, 0], ["Mn", "1b", 0, 0, 0.5], ["Mn", "2i", 0.378, 0.7369, 0.2826], ["Mn", "2i", 0.3735, 0.7623, 0.7886], ["O", "2i", 0.0215, 0.3691, 0.1586], ["O", "2i", 0.2101, 0.9964, 0.2312], ["O", "2i", 0.2698, 0.8594, 0.5699], ["O", "2i", 0.3433, 0.3882, 0.6519], ["O", "2i", 0.4056, 0.1691, 0.9587]], "relaxed_in": "r²SCAN", "starting_structure": "a guess, made by putting other elements into another crystal's structure, and relaxing or resizing it with learned potentials", "slab": {"atoms": 112, "thickness_A": 11.6, "surface_cell": {"a": 8.97, "b": 10.92, "gamma": 92.9}}}, "ground_state": {"method": "r²SCAN", "program": "dft", "energy_above_hull_meV_per_atom": 29, "magnetic_order": "ferrimagnetic"}, "notes_on_the_results": {"notes": ["The slab, or the cell that it's set against, may not have kept the crystal's state of spins and orbitals. So its figures are unreliable, and none is given as a value.", "In r²SCAN+U (U = 1.7 eV on Mn) the crystal is a metal. Here it's relaxed and cut without the U, which our slabs keep only for closed shells, or for magnets with a clear gap. The slab's d or f electrons may still have settled in other orbitals than the crystal's, which isn't checked directly.", "The remaining notes are on the crystal's structure and ground state.", "Against the structure on which the magnetic orders were first compared, the lowest one's relaxation strains the crystal by up to 1.7% and shifts atoms by up to 0.04 Å."], "on_the_method": {"known_error": "None applies, since it gives no value."}}, "run_times": {"this_property": ["The learned potential PET-OMat, first guess at the structure, which DFT may not use (16 atoms): 12 s on 4 vCPUs (AMD EPYC).", "The learned potential PET-OMat, screening and relaxations of candidate slabs, 6 runs: from 10 s (at most 96 atoms) to 9.8 min (at most 96 atoms, 16 faces) on 16 vCPUs, summing to 19 min.", "r²SCAN relaxation in a fixed cell, 2 runs (spin-polarised, cell with vacuum): 4.4 min (64 atoms, 32 k-points, 8 steps) and 8.9 min (112 atoms, 20 k-points, 10 steps) on 16 vCPUs (AMD EPYC).", "r²SCAN relaxation in a fixed cell (128 atoms, 16 k-points, spin-polarised, cell with vacuum, 9 steps): 9.5 min on 32 vCPUs (AMD EPYC).", "r²SCAN single point, 5 runs (spin-polarised): from 63 s (16 atoms, 1,320 k-points) to 8.3 min (112 atoms, 35 k-points, cell with vacuum) on 16 vCPUs (AMD EPYC), summing to 17 min.", "r²SCAN single point (128 atoms, 30 k-points, spin-polarised, cell with vacuum): 7.9 min on 32 vCPUs (AMD EPYC).", "r²SCAN single point with band energies, 2 runs (spin-polarised, cell with vacuum): 3.6 min (64 atoms, 66 k-points, bands at 22 k-points) and 10 min (112 atoms, 35 k-points, bands at 17 k-points) on 16 vCPUs.", "r²SCAN single point with band energies (128 atoms, 30 k-points, bands at 14 k-points, spin-polarised, cell with vacuum): 10 min on 32 vCPUs (Intel Xeon).", "Together these used 32 vCPU-hours.", "These runs were for 3 cuts of its faces together."]}}